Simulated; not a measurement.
{"formula": "MnCo8", "space_group": "I4/mmm", "property": "electric field gradients and quadrupole couplings", "method": {"name": "r²SCAN", "program": "dft", "known_error": "In our tests on 74 crystals, none a known magnet or with a U, 83 quadrupole couplings lay typically 10% from the measured ones, but small ones can be far off, and in four salts with nearly degenerate d orbitals Fe's Mössbauer splittings were mostly 1.6 to 3 times too large."}, "notes": ["The gradients are for atoms at rest. Vzz is the tensor's principal value of largest size. A coupling is the size of eQVzz/h, for the isotope's tabulated quadrupole moment Q (Stone, IAEA, INDC(NDS)-0833, 2021). A site's number counts its element's sites in the structure's order.", "The gradients are those of the magnetic state, whose order, uneven filling of the orbitals or slight distortion can give a site a gradient or an asymmetry that the structure's symmetry forbids. Where it makes a site's atoms differ, the largest is given. An NQR line leaves out the hyperfine field of that order, which would split it.", "The remaining notes are on the crystal's structure and ground state.", "r²SCAN puts the magnetic metals Cr, Fe and Co too low in energy beside many of their compounds, so one that has been made can seem unstable, most of all where that element is among its competing phases.", "r²SCAN can give a metal moments that are too large, or that the real one lacks, and can choose the wrong order."], "caution": "Some of these results are doubtful; see the notes after them.", "structure": {"cell": {"a": 7.516, "c": 3.552}, "sites": [["Mn", "2a", 0, 0, 0], ["Co", "8h", 0.3273, 0.3273, 0], ["Co", "8i", 0.34, 0, 0]], "relaxed_in": "r²SCAN", "starting_structure": "a calculated one from the Alexandria database"}, "values": {"sites": {"Mn": {"Vzz_1e21_V_per_m2": -0.07, "asymmetry": 0.0, "isotope": "55Mn", "quadrupole_coupling_size_MHz": 0.544, "highest_NQR_line_MHz": 0.163}, "Co1": {"Vzz_1e21_V_per_m2": 2.04, "asymmetry": 0.1, "Vzz_axis": "at right angles to c", "isotope": "59Co", "quadrupole_coupling_size_MHz": 20.7, "highest_NQR_line_MHz": 4.43}, "Co2": {"Vzz_1e21_V_per_m2": -0.99, "asymmetry": 0.63, "Vzz_axis": "at right angles to c (towards a neighbouring Co)", "isotope": "59Co", "quadrupole_coupling_size_MHz": 10.0, "highest_NQR_line_MHz": 2.06}}}, "ground_state": {"method": "r²SCAN", "program": "dft", "energy_above_hull_meV_per_atom": 44, "magnetic_order": "ferromagnetic"}, "notes_on_the_results": {"notes": ["By Löwdin's projections, Co1's d orbitals hold 7.75 electrons, and dxy + dx²−y² − (dxz + dyz)/2 − dz² is +0.07, with z along the axis of Vzz; Co2's d orbitals hold 7.78 electrons, and dxy + dx²−y² − (dxz + dyz)/2 − dz² is −0.03, with z along the axis of Vzz. These counts move charge from anions to cations, so they compare only between sites with like neighbours, and to about 0.03 electron. A positive imbalance makes Vzz more positive, but uneven p orbitals, which aren't counted, often outweigh it.", "At Mn, a coarser mesh of k-points may change the gradient by up to a quarter, or by 0.04 × 10²¹ V/m² where it is small."]}, "run_times": {"this_property": ["r²SCAN single point with electric field gradients, 2 runs (9 atoms, spin-polarised): 59 s (2,187 k-points) and 81 s (3,993 k-points) on 16 vCPUs (AMD EPYC).", "r²SCAN single point (9 atoms, 1,029 k-points, spin-polarised): 1.9 min on 4 vCPUs (AMD EPYC).", "Together these used 45 vCPU-minutes."]}}